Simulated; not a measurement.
{"formula": "FeBON", "space_group": "P4/nmm", "property": "plasma frequency and Fermi velocity", "method": {"name": "r²SCAN", "program": "The DFT code and BoltzTraP2 26.3.1", "known_error": "In our tests on 28 metals, its plasma frequencies missed the measured ones by 13% in the median and were mostly too high, most of all in the magnets Fe and FeSn, at 1.7 and 2.6 times the measured."}, "notes": ["BoltzTraP2 interpolated the bands from 664 irreducible k-points. The sums over the Fermi surface are at 300 K, without spin–orbit coupling. The plasma frequency is Drude's, unscreened. All electrons are taken to have one mean free path λ, which isn't calculated. Correlations that make electrons heavier are left out.", "These are the figures of the magnetic order that is given, and can change much with that order.", "The remaining notes are on the crystal's structure and ground state.", "A non-collinear magnetic order, of which none was calculated, may be lower.", "r²SCAN can give a metal moments that are too large, or that the real one lacks, and can choose the wrong order."], "structure": {"origin_choice": 2, "cell": {"a": 3.235, "c": 6.351}, "sites": [["Fe", "2a", 0.75, 0.25, 0], ["B", "2c", 0.25, 0.25, 0.4012], ["O", "2b", 0.75, 0.25, 0.5], ["N", "2c", 0.25, 0.25, 0.1709]], "relaxed_in": "r²SCAN", "starting_structure": "a calculated one from the Open Quantum Materials Database"}, "values": {"plasma_frequency_eV": 1.54, "rms_fermi_velocity_1e5_m_per_s": 2.88, "resistivity_times_mean_free_path_1e-16_ohm_m2": 64.0, "lowest_plasma_frequency_eV": 0.36, "highest_plasma_frequency_eV": 1.87, "resistivity_times_mean_free_path_along_best_axis_1e-16_ohm_m2": 43.3, "resistivity_times_mean_free_path_along_worst_axis_1e-16_ohm_m2": null}, "ground_state": {"method": "r²SCAN", "program": "dft", "energy_above_hull_meV_per_atom": 812, "magnetic_order": "antiferromagnetic"}, "notes_on_the_results": {"notes": ["The plasma frequency is 1.87 eV in the ab plane and 0.36 along c, with a root mean square of 1.54. On their own k-mesh, these sums have 0.091 states per eV and atom at the Fermi level.", "The resistivity times λ is 43.3 × 10⁻¹⁶ Ω m² in the ab plane and 1400 along c, with a harmonic mean of 64.0. A product of over 999 isn't given as a value, since it is only rough, and the k-mesh's noise can make it far too low."]}, "run_times": {"this_property": ["r²SCAN single point with band energies, 5 runs (8 atoms, 1,280 k-points, spin-polarised): from 12 s (bands at 288 k-points) to 21 s (bands at 664 k-points) on 16 vCPUs (AMD EPYC), summing to 79 s.", "BoltzTraP2, band interpolation and Boltzmann transport, 3 runs (8 atoms, 6 bands): from 5 s (108 irreducible k-points) to 5 s (664 irreducible k-points) on 4 vCPUs (AMD EPYC), summing to 15 s.", "Together these used 22 vCPU-minutes."]}}